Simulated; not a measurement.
{"step": "cyclo[CH(SiCl3)CHCHCHCH]* → cyclo[CH(SiCl2)CHCHCHCH]* + Cl*", "face": "ZrSi₂(021)", "about": "Part of a network of reactions for the thermal atomic layer deposition of ZrSi2 on itself. The slab was cut from the crystal at rev-vdW-DF2's lattice (a = 3.698, b = 14.789, c = 3.674 Å), and is 8.9 Å thick, with its lowest 56% of atoms held and Si outermost. In rev-vdW-DF2 it had the lowest surface energy, by only 2.8%, of 36 endings of 9 low-index faces that aren't polar, each in its smallest cell, at chemical potentials midway between those of the film's equilibria with its two neighbouring solids. In rev-vdW-DF2's tests of this slab with Cl, CO and an adatom, a finer k-mesh than the energies' moved an energy of adsorption by up to 0.02 eV (1.3%), a wider cell (where the site was the same) by 0.03 eV (2.3%), and more held layers by 0.10 eV (7.1%), where the percentages are of those energies' mean size. By rev-vdW-DF2's static energies this ending would take up more Si even at the film's Si-poor limit, so a lone fragment here binds to a face that would probably be partly covered.", "method": "Plane-wave PAW DFT in our DFT code. rev-vdW-DF2 made the structures and vibrations, from starts that learned potentials proposed, and r²SCAN+rVV10, optB88-vdW and RPBE are single points on those structures. optB88-vdW is close kin to rev-vdW-DF2, so their agreement shows little, and RPBE has no dispersion, so it binds large fragments too weakly. A star marks what is adsorbed. Each fragment is alone in its cell on a clean face, where a film that grows is crowded and rough. Energies are electronic, with no zero-point energy unless they say so. The slab is Zr18Si36, with its lowest 30 atoms held, in a cell of 0.92 nm² by 27.5 Å, with a dipole correction. Its k-mesh is 2×2 shifted for structures and 3×3 for energies, which are extrapolated from a Gaussian smearing of 0.2 eV. Each energy had a search for lower electronic states. rev-vdW-DF2's also tested for a magnet, and the other methods have spin only where it found one. Wavenumbers are with the slab held still, so by the reduced mass the stretch of a bond to one of its atoms is too low, by up to about half where that atom is much the lighter. Reactants and products are each at their lowest found, and apart, from runs that aren't among those timed here. For a metal complex that any cycle doses, a whole silane, H2, O2, O3 and N2O, that is only among the forms in which it lands from the gas. Free molecules and solids were relaxed in rev-vdW-DF2 too, in cells and meshes of their own, and each method has one cutoff for them and the slab. Atoms count as bonded within 1.22 times the sum of their covalent radii plus 0.1 Å, and hollows of different stacking aren't told apart.", "search": "The learned potential PET-MAD began 18 scans and 40 guesses with the bonds half made, and refined the lowest, which it also tried at 24 other places. Another learned potential climbed from 32 copies of the lowest tops. DFT tried 4 of the lowest paths, and a lower one may exist. Moves between sites and conformers are taken to be faster than the step. One calculator jumped between all these structures, which is the likely cause of any warning on its trajectory's energy.", "known_errors": ["Against 15 barriers of small molecules on Ru, Rh, Ir and NiAl, derived from measurements (three are those of functionals that match molecular beams, one of them RPBE), the mean absolute error was 0.41 eV (46% of the mean size) in rev-vdW-DF2, 0.50 (55%) in r²SCAN+rVV10, 0.35 (39%) in optB88-vdW and 0.16 (18%) in RPBE. On average rev-vdW-DF2 put the 7 from the gas 0.56 eV (77%) too low, the 5 splittings on the surface 0.29 eV (31%) too low and the 3 recombinations 0.28 eV (22%) too high. In rev-vdW-DF2, 29 differences between them of over 0.2 eV (0.87 on average) were 58% off, and 86% had the right sign. So rev-vdW-DF2 missed our pass mark (0.2 eV and 25%, with differences under 50% off and 85% right in sign). RPBE met it. Trends between faces are barely tested. No measured case had a halogen, a precursor or a large ligand, or was on Mo or a silicide.", "A random 162 steps were searched again on PET-MAD alone, about three times as hard and from another seed. In rev-vdW-DF2 its top was over 0.1 eV lower (about 14% of a typical barrier) in 24, and that much higher in 11. Only 10 of the lower ones were converged saddles that lead to the products, and those were at most 0.5 eV lower.", "As a test of the program alone, VASP made r²SCAN+rVV10 single points on the same structures for 1099 steps of smaller fragments without spin. Its barriers differed from our DFT code's by a mean 0.004 eV (0.6% of their mean size), and by at most 0.03."], "outcome": "The top is a saddle that was converged on DFT's forces, with a negative curvature along its mode. DFT relaxations from its two sides gave the structures before and after it. Those could stop at 0.05 eV/Å, so either may be a shelf and no true minimum. It's the highest point of a path of several stages, not all of which DFT followed. The reactants are still whole on both sides of this saddle, so it only changes how they're bound. ", "top_above_the_reactants_eV": {"rev-vdW-DF2": 1.17, "r²SCAN+rVV10": 1.4, "optB88-vdW": 1.25, "RPBE": 1.61, "range": "0.44 eV, 32% of their mean size (0.23 eV without RPBE)"}, "top_above_the_free_molecule_eV": {"rev-vdW-DF2": -0.32, "r²SCAN+rVV10": -0.28, "optB88-vdW": -0.27, "RPBE": 1.62, "range": "1.94 eV, 312% of their mean size (0.05 eV without RPBE)", "signs": "differ, but only by RPBE's"}, "reaction_energy_eV": {"rev-vdW-DF2": -0.77, "r²SCAN+rVV10": -0.76, "optB88-vdW": -0.68, "RPBE": -0.42, "range": "0.35 eV, 53% of their mean size (0.09 eV without RPBE)", "signs": "agree"}, "rates": {"about": "By transition-state theory, at kT/h over the highest in free energy of the top and the two sides, with no tunnelling, diffusion or count of equivalent paths. Where two fragments meet, a constant is per site, and is to be multiplied by both coverages. The adsorbate's atoms vibrate harmonically on a rigid slab, with imaginary modes and those under 50 cm⁻¹ raised to that, which understates the entropy of what is loosely bound.", "°C": [200, 300, 400], "forward": {"rev-vdW-DF2_zero_point_change_to_the_top_eV": -0.03, "rev-vdW-DF2_prefactor_over_the_top_at_300_°C_per_s": "1.4e+12", "log10_rate_constant_per_s": {"rev-vdW-DF2": [0.0, 2.1, 3.6], "r²SCAN+rVV10": [-2.5, 0.1, 1.9], "optB88-vdW": [-0.9, 1.4, 3.0], "RPBE": [-4.7, -1.8, 0.3], "range": [4.7, 3.9, 3.3], "range_without_RPBE": [2.5, 2.0, 1.7]}}, "backward": {"rev-vdW-DF2_zero_point_change_to_the_top_eV": 0.03, "rev-vdW-DF2_prefactor_over_the_top_at_300_°C_per_s": "1.1e+12", "log10_rate_constant_per_s": {"rev-vdW-DF2": [-9.0, -5.3, -2.8], "r²SCAN+rVV10": [-11.3, -7.2, -4.4], "optB88-vdW": [-8.9, -5.2, -2.7], "RPBE": [-9.9, -6.1, -3.4], "range": [2.4, 2.0, 1.7], "range_without_RPBE": [2.4, 2.0, 1.7]}}, "from_the_gas": {"about": "Of an ideal gas that is trapped at every collision, and then either leaves or takes this step, on 15 sites a nm².", "collisions_per_site_and_s_at_10_Pa": [5700.0, 5200.0, 4800.0], "log10_chance_per_collision": {"rev-vdW-DF2": [-3.9, -4.3, -4.6], "r²SCAN+rVV10": [-4.3, -4.7, -4.9], "optB88-vdW": [-4.4, -4.8, -5.0], "RPBE": [-24.6, -21.4, -19.2], "range": [20.7, 17.1, 14.6], "range_without_RPBE": [0.5, 0.5, 0.4]}}}, "in_rev-vdW-DF2": {"apart": {"cyclo[CH(SiCl3)CHCHCHCH]*": "C to 1 Si (×2)", "Cl*": "Cl to 1 Si and 1 Zr", "cyclo[CH(SiCl2)CHCHCHCH]*": "Si to 1 Si; Cl to 1 Zr; C to 1 Si and 1 Zr; C to 1 Si"}, "along_the_path": {"before": {"eV_against_the_top_on_the_structures_mesh": -1.16, "parting_Si2–Cl3_Å": 2.06, "bonded": "C to 1 Si (×2)"}, "top": {"eV_against_the_top_on_the_structures_mesh": 0.0, "parting_Si2–Cl3_Å": 2.28, "bonded": "Cl to 1 Zr; C to 1 Si (×2)"}, "after": {"eV_against_the_top_on_the_structures_mesh": -0.21, "parting_Si2–Cl3_Å": 2.31, "bonded": "Si to 1 Si; Cl to 1 Zr (×2); C to 1 Si (×2)"}}, "at_the_top": {"bonds_to_the_slab_Å": {"Cl3–Zr(s)": [2.83], "C7–Si(s)": [2.0], "C13–Si(s)": [1.98]}, "own_bonds_Å": {"Cl1–Si2": 2.08, "Si2–Cl3": 2.28, "Si2–Cl4": 2.15, "Si2–C5": 1.9, "C5–C7": 1.56, "C7–C9": 1.49, "C9–C11": 1.35, "C5–C13": 1.54, "C11–C13": 1.49}, "bader_charge_e": -1.53, "bader_charges_e": {"Cl1": -0.72, "Si2": 2.32, "Cl3": -0.7, "Cl4": -0.72, "C5": -0.65, "C7": -0.52, "C9": -0.07, "C11": -0.06, "C13": -0.54}, "work_function_eV": {"clean": 4.95, "with_it": 4.97}, "d_band_centre_of_the_bonded_atoms_when_clean_eV": 1.31, "largest_move_of_a_slab_atom_Å": 0.2, "wavenumbers_cm-1": "81i 44 65 73 88 104 138 157 180 202 217 244 284 329 364 421 454 514 611 668 735 755 770 897 909 925 976 1008 1026 1056 1083 1147 1189 1224 1229 1312 1531 2608 2975 2980 3089 3108", "structure_Å": "Cl1 0.00 0.00 4.36; Si2 0.04 0.52 2.34; Cl3 -1.37 -1.17 1.76; Cl4 0.66 2.56 2.59; C5 1.43 -0.27 1.33; H6 0.97 -0.03 0.34; C7 1.59 -1.82 1.40; H8 0.87 -2.32 2.06; C9 3.00 -2.00 1.85; H10 3.38 -2.96 2.21; C11 3.69 -0.84 1.86; H12 4.72 -0.72 2.20; C13 2.87 0.30 1.35; H14 2.99 1.24 1.92; Zr(s) -1.07 -1.00 -1.05; Si(s) 1.30 -2.53 -0.45; Si(s) 3.38 0.57 -0.54"}}, "notes": ["cyclo[CH(SiCl3)CHCHCHCH]* is taken as it lands from the gas, with no full bond from its Si to the slab. A form with one may be much lower, and may be the one in which it lands on another face."], "run_times": ["a search for a fragment's poses with the learned potential PET-MAD (68 atoms): 541 s on 16 vCPUs (AMD EPYC).", "a search for a step's saddles with the learned potential PET-MAD, 2 runs (68 atoms): 634 to 1,931 s each on 16 vCPUs (AMD EPYC, Intel Xeon).", "rev-vdW-DF2 search for a saddle and its ends in our DFT code, with the learned potential PET-MAD choosing the steps, 5 runs (68 atoms): 438 to 2,847 s each on 16 vCPUs (AMD EPYC, Intel Xeon).", "rev-vdW-DF2 relaxation of a slab in our DFT code (54 atoms): 18 s on 16 vCPUs (AMD EPYC).", "rev-vdW-DF2 single point on a slab in our DFT code, with a search for lower electronic states, 3 runs (54 to 68 atoms): 10 to 330 s each on 16 vCPUs (AMD EPYC, Intel Xeon).", "r²SCAN+rVV10 single point on a slab in our DFT code, with a search for lower electronic states, 2 runs (54 to 68 atoms): 89 to 227 s each on 16 vCPUs (Intel Xeon).", "optB88-vdW single point on a slab in our DFT code, with a search for lower electronic states, 2 runs (54 to 68 atoms): 49 to 75 s each on 16 vCPUs (Intel Xeon).", "RPBE single point on a slab in our DFT code, with a search for lower electronic states, 2 runs (54 to 68 atoms): 32 to 42 s each on 16 vCPUs (Intel Xeon).", "searches for saddles and their ends with a learned potential, and not DFT (68 atoms): 18 s on one shared H100.", "rev-vdW-DF2 force constants of an adsorbate by finite differences in our DFT code, 3 runs (68 atoms): 250 to 374 s each on 16 vCPUs (AMD EPYC, Intel Xeon)."]}